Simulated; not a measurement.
{"formula": "TiMnCo2", "space_group": "Fm-3m", "property": "magnetocrystalline anisotropy and orbital moments", "method": {"name": "r²SCAN with spin–orbit coupling, by second variation with a local stand-in for r²SCAN's exchange–correlation kernel in the spins' response", "program": "dft", "known_error": "We haven't tested its orbital moments against measurements."}, "notes": ["Orbital moments are means over a site's atoms, within atomic spheres, in second variation, and positive where parallel to the atom's spin.", "The finest k-mesh has 729 points, with 41 empty bands and a smearing of 0.1 eV.", "The remaining notes are on the crystal's structure and ground state.", "r²SCAN can give a metal moments that are too large, or that the real one lacks, and can choose the wrong order."], "structure": {"cell": {"a": 5.848}, "sites": [["Ti", "4a", 0, 0, 0], ["Mn", "4b", 0.5, 0.5, 0.5], ["Co", "8c", 0.25, 0.25, 0.25]], "relaxed_in": "r²SCAN", "starting_structure": "a calculated one from the Open Quantum Materials Database"}, "values": {"anisotropy_constant_MJ_per_m3": null, "spin_magnetisation_T": 1.17, "orbital_moments_μB": {"spins along a": {"Ti": -0.012, "Mn": 0.009, "Co": 0.04}}}, "ground_state": {"method": "r²SCAN", "program": "dft", "energy_above_hull_meV_per_atom": 0, "magnetic_order": "ferrimagnetic"}, "notes_on_the_results": {"notes": ["Spin–orbit coupling is added to the collinear state by second variation. In r²SCAN the spin moments within atomic spheres are Ti −0.63, Mn 3.34, Co 1.43 μB.", "The crystal and its order are cubic, so to second order in the coupling no direction is favoured. The fourth-order constant that is left isn't calculated. In a metal it is usually some hundredths of a MJ/m³, but can be much more where an atom has a large orbital moment."]}, "run_times": {"this_property": ["r²SCAN single point with force-theorem magnetic anisotropy (4 atoms, 9×9×9 k-mesh, spin-polarised): 14 s on 4 vCPUs (Intel Xeon)."]}}